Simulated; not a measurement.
{"material": "amorphous Ta₇₂Mg₂₈ oxide", "family": "amorphous high-κ oxides", "design": {"base": "Ta", "second": "Mg", "second_percent": 28, "third": null, "third_percent": 0, "fourth": null, "fourth_percent": 0, "nitrogen": 0}, "nominal_atomic_percent": {"Mg": 9.09, "O": 67.53, "Ta": 23.38}, "method": "One cell of this glass, which learned potentials quenched from the melt and DFT then relaxed. One cell's values scatter about the glass's. Springs kept the hot anions from pairing. So fast a quench leaves more disorder than a real glass has, and the composition may really crystallise or unmix. VASP then calculated the cells in r²SCAN+rVV10 at one k-point, without spin. A cell counts as relaxed if no force is over 0.15 eV/Å. A learned potential proposes how the ions follow a strain or a field, and directions in which it slides are pinned. That can leave one cell's modulus a fifth too high. The moduli are Voigt's averages, an upper bound. Neighbours are counted within 1.32 times the cation's usual distance to its three nearest anions, and their means are over the cations. The mean bond length averages each kind of bond's median. The formation energy is from the elements' crystals and molecules, whose runs had their own cutoff and k-meshes, with no correction. The electrons' responses are plain r²SCAN's. The spectrum is of independent electrons on a finer mesh, with the empty bands raised by HSE06's shift. Tauc's line is fitted where α is 30,000 to 200,000 per cm, and no gap is given where it ends well below the cells' lowest transitions. The index is at 633 nm, from ε∞ in a finite field, with that spectrum's dispersion.", "check_against_measurements": {"summary": "Against measurements on dense films and bulk glasses of oxides and oxynitrides, this method's mean error, and its root-mean-square error in a change, were: density 1% low and 5% (45 cases); Young's modulus 18% low and 21% (29 cases); index 1% high and 3% (34 cases); dielectric constant κ 3% low and 37% (76 cases); Tauc gap 13% low and 23% (31 cases, and 1 with no value). Over amorphous materials of all sorts, they were 1% high and 2% for 50 bond lengths, and 1% high and 13% for 53 coordination numbers. No formation energy or thermal conductivity was compared.", "properties": {"density": {"bar": "met", "least_change_taken_as_resolved": "12%"}, "Young's modulus": {"bar": "missed, with an error in a change of 21% (23% among films), against a bar of 11% and 64% for predicting no change", "least_change_taken_as_resolved": "26%"}, "refractive index": {"bar": "missed, with an error in a change of 4.1% among films, against a bar of 3.5% and 19% for predicting no change", "least_change_taken_as_resolved": "7%"}, "dielectric constant κ": {"bar": "missed, with an error in a change of 37% (45% among films), against a bar of 15% and 90% for predicting no change", "least_change_taken_as_resolved": "57%"}, "Tauc gap": {"bar": "missed, with an error in a change of 23%, against a bar of 9% and 39% for predicting no change", "least_change_taken_as_resolved": "26%"}, "mean bond length": {"bar": "missed, with an error in a change of 2.7% among films, against a bar of 2% and 22% for predicting no change", "least_change_taken_as_resolved": "4%"}, "mean coordination number": {"bar": "missed, with an error in a change of 13% (15% among films), against a bar of 10% and 69% for predicting no change", "least_change_taken_as_resolved": "17%"}}}, "atoms_in_the_cell": {"Mg": 9, "O": 69, "Ta": 24}, "density_g_per_cm3": 6.978, "youngs_modulus_gpa": 87.386, "mean_coordination": 5.455, "mean_bond_length_angstrom": 1.983, "formation_energy_ev_per_atom": -3.018, "static_dielectric_constant": 16.012, "refractive_index": 2.017, "tauc_gap_ev": 4.675, "bulk_modulus_gpa": 75.008, "shear_modulus_gpa": 33.46, "electronic_dielectric_constant": 3.918, "hse06_gap_between_levels_at_gamma_ev": 4.626, "failures": [], "structure_from_the_learned_potential": {"cubic_cell_side_angstrom": 11.083, "positions_angstrom": {"Mg": [[8.364, 7.449, 10.769], [7.678, 9.951, 8.6], [0.255, 6.399, 1.732], [8.685, 7.579, 3.512], [2.37, 2.643, 8.699], [8.95, 10.148, 5.765], [2.379, 7.868, 3.36], [4.889, 8.611, 4.926], [6.981, 10.664, 0.226]], "O": [[9.526, 6.841, 5.261], [6.018, 11.05, 9.618], [0.972, 3.492, 9.887], [10.153, 9.34, 1.296], [2.756, 8.899, 5.014], [1.818, 5.11, 4.921], [4.243, 6.67, 4.057], [9.044, 8.968, 7.284], [5.541, 6.691, 1.456], [0.835, 10.682, 7.83], [2.8, 0.863, 2.102], [4.433, 3.056, 8.662], [3.13, 0.811, 9.058], [7.311, 8.764, 0.721], [1.908, 5.772, 8.836], [9.535, 4.154, 8.861], [7.524, 11.041, 6.945], [8.117, 0.679, 1.436], [4.159, 4.234, 0.984], [2.341, 6.409, 1.913], [4.594, 7.059, 8.943], [4.958, 10.581, 4.719], [5.606, 1.752, 6.634], [6.458, 4.926, 8.693], [8.764, 10.652, 10.191], [0.292, 7.643, 3.264], [10.698, 1.761, 0.413], [4.002, 3.636, 6.159], [0.413, 10.589, 4.786], [0.057, 5.503, 11.023], [0.533, 8.274, 6.644], [2.964, 9.256, 7.678], [7.071, 1.389, 4.458], [6.594, 2.587, 10.315], [10.801, 0.365, 2.48], [1.758, 8.335, 9.586], [5.859, 8.219, 6.642], [7.987, 6.223, 7.018], [9.147, 6.827, 1.583], [3.635, 2.033, 4.016], [10.456, 4.542, 2.129], [7.503, 2.748, 7.903], [9.083, 3.572, 0.241], [5.513, 1.928, 2.303], [3.203, 10.02, 10.898], [7.265, 3.752, 2.159], [7.011, 3.807, 5.712], [1.801, 3.23, 1.585], [8.059, 5.603, 3.589], [11.049, 5.549, 7.071], [6.743, 8.305, 3.638], [7.301, 8.016, 9.12], [1.761, 9.55, 2.344], [3.022, 6.661, 6.569], [5.362, 5.589, 6.545], [0.522, 10.679, 10.49], [7.747, 5.52, 10.906], [9.449, 1.058, 5.683], [5.411, 10.341, 1.482], [0.713, 2.627, 4.518], [1.283, 3.185, 7.212], [9.225, 2.304, 3.311], [10.103, 6.902, 8.998], [4.139, 1.757, 0.269], [2.709, 0.461, 6.167], [3.962, 4.319, 3.443], [4.066, 8.644, 2.546], [9.321, 9.413, 4.004], [9.701, 3.943, 5.531]], "Ta": [[4.282, 1.021, 5.375], [0.076, 5.223, 9.125], [1.681, 9.866, 6.178], [8.35, 5.195, 5.387], [10.015, 7.413, 7.078], [3.41, 10.281, 1.592], [0.564, 4.104, 5.865], [1.954, 10.258, 9.288], [7.628, 1.654, 6.3], [4.042, 5.699, 2.097], [5.972, 8.477, 1.99], [10.973, 9.465, 3.021], [6.309, 7.009, 7.907], [8.634, 4.966, 1.583], [7.36, 1.931, 2.634], [3.694, 5.371, 5.351], [10.571, 1.338, 4.112], [2.866, 7.35, 8.355], [5.64, 3.774, 7.266], [0.258, 3.481, 0.61], [4.963, 1.506, 9.784], [3.704, 2.603, 2.129], [10.043, 11.051, 0.4], [7.852, 3.9, 9.76]]}}, "structure_relaxed_by_dft": {"cubic_cell_side_angstrom": 11.047, "positions_angstrom": {"Mg": [[8.419, 7.443, 10.729], [7.63, 9.916, 8.554], [0.265, 6.375, 1.728], [8.669, 7.568, 3.51], [2.351, 2.642, 8.69], [8.772, 10.084, 5.702], [2.399, 7.834, 3.358], [4.882, 8.626, 4.927], [6.969, 10.619, 0.203]], "O": [[9.485, 6.826, 5.247], [5.996, 10.983, 9.567], [0.961, 3.479, 9.874], [10.153, 9.275, 1.264], [2.794, 8.88, 4.998], [1.818, 5.1, 4.877], [4.247, 6.664, 4.048], [8.995, 8.96, 7.244], [5.612, 6.639, 1.488], [0.839, 10.659, 7.778], [2.748, 0.848, 2.054], [4.405, 3.065, 8.654], [3.11, 0.816, 9.029], [7.329, 8.735, 0.726], [1.927, 5.729, 8.832], [9.514, 4.107, 8.837], [7.451, 11.006, 6.918], [8.095, 0.661, 1.417], [4.127, 4.214, 0.968], [2.34, 6.382, 1.902], [4.586, 7.038, 8.938], [4.916, 10.607, 4.669], [5.593, 1.745, 6.659], [6.44, 4.92, 8.692], [8.728, 10.596, 10.129], [0.313, 7.598, 3.274], [10.639, 1.748, 0.392], [4.019, 3.574, 6.093], [0.485, 10.561, 4.721], [0.016, 5.483, 10.983], [0.55, 8.26, 6.613], [2.975, 9.225, 7.66], [7.019, 1.409, 4.456], [6.57, 2.555, 10.289], [10.745, 0.347, 2.438], [1.709, 8.291, 9.545], [5.857, 8.201, 6.632], [7.97, 6.208, 7.025], [9.13, 6.833, 1.62], [3.49, 2.045, 3.987], [10.401, 4.546, 2.15], [7.485, 2.749, 7.901], [9.035, 3.555, 0.274], [5.456, 1.901, 2.332], [3.23, 9.95, 10.824], [7.21, 3.743, 2.167], [6.99, 3.776, 5.717], [1.755, 3.231, 1.614], [7.983, 5.614, 3.573], [11.005, 5.554, 7.049], [6.74, 8.321, 3.671], [7.293, 7.993, 9.116], [1.784, 9.499, 2.321], [3.013, 6.616, 6.55], [5.349, 5.564, 6.53], [0.529, 10.654, 10.451], [7.75, 5.522, 10.876], [9.406, 1.0, 5.649], [5.422, 10.315, 1.472], [0.698, 2.609, 4.531], [1.277, 3.223, 7.211], [9.177, 2.278, 3.301], [10.066, 6.883, 8.973], [4.137, 1.73, 0.274], [2.738, 0.48, 6.171], [3.993, 4.31, 3.43], [4.074, 8.591, 2.497], [9.315, 9.395, 3.982], [9.658, 3.953, 5.504]], "Ta": [[4.263, 1.094, 5.34], [0.091, 5.18, 9.074], [1.693, 9.853, 6.151], [8.291, 5.196, 5.373], [9.987, 7.409, 7.064], [3.43, 10.246, 1.556], [0.559, 4.103, 5.828], [1.943, 10.209, 9.257], [7.615, 1.664, 6.28], [4.056, 5.69, 2.079], [5.991, 8.453, 1.998], [10.978, 9.422, 2.994], [6.293, 6.987, 7.909], [8.574, 4.985, 1.595], [7.31, 1.92, 2.61], [3.703, 5.333, 5.312], [10.536, 1.306, 4.091], [2.86, 7.32, 8.326], [5.623, 3.756, 7.268], [0.209, 3.476, 0.625], [4.938, 1.477, 9.733], [3.645, 2.588, 2.112], [9.995, 11.004, 0.396], [7.829, 3.878, 9.738]]}}, "run_times": ["melt and quench on the learned potential PET-MAD-S 1.6 (with VASP's single points, to correct its pressure), 6 runs (102 to 104 atoms): 7,402 to 7,946 s each on 4 vCPUs (AMD EPYC).", "r²SCAN+rVV10 relaxation in VASP, 6 runs (102 to 104 atoms): 411 to 903 s each on 16 vCPUs (AMD EPYC, Intel Xeon).", "r²SCAN response to a field in VASP, 4 runs (102 to 104 atoms): 1,175 to 3,326 s each on 16 vCPUs (AMD EPYC, Intel Xeon).", "r²SCAN+rVV10 force constants in VASP, 4 runs (102 to 104 atoms): 672 to 995 s each on 16 vCPUs (AMD EPYC).", "r²SCAN+rVV10 elastic constants in VASP, 6 runs (102 to 104 atoms): 955 to 1,471 s each on 16 vCPUs (AMD EPYC, Intel Xeon).", "HSE06 levels in VASP, 4 runs (102 to 104 atoms): 245 to 335 s each on 16 vCPUs (AMD EPYC).", "r²SCAN optical spectrum in VASP, 4 runs (102 to 104 atoms): 562 to 1,541 s each on 16 vCPUs (AMD EPYC, Intel Xeon)."]}